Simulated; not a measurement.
{"formula": "Ti3Sn7O20", "space_group": "Cmmm", "property": "point defect", "of": {"defect": "O vacancy", "site": ["O", "8o", 0.2029, 0, 0.2987]}, "method": {"name": "DD-RSH-CAM supercell at one k-point, with the atoms held where r²SCAN left them after a search in PBEsol, and corrected for its size", "program": "VASP 6.6.1, with our DFT code for the band gap and the permittivities, and pydefect 0.10.1 for the correction", "known_error": "Seven anion vacancies' levels were 0.2 eV from measured ones on average."}, "notes": ["VASP then ran DD-RSH-CAM on three of the defect's structures and on the perfect cell, with the atoms held. Those are the states that were stable in r²SCAN or might become so, and the hybrid hasn't tested any other charge. The valence-band top is the perfect cell's highest level, moved by r²SCAN's step from its k-point to the true top, and the gap of 5.1 eV is DD-RSH-CAM's by our DFT code. These values leave out spin–orbit coupling, which hardly changes the ground state's gap. DD-RSH-CAM's share of exact exchange falls from 100% at short range to 21% at long range, which is the inverse of the crystal's electronic permittivity, and is half way between at 0.3 Å. Where a band edge is made of d levels whose shell isn't full, DD-RSH-CAM's gap can be far too wide: by 1 to 3 eV in the monoxides from MnO to NiO (Liu et al., 2020, J. Phys.: Condens. Matter 32, 015502). In our tests it is 0.7 eV too wide in TiO₂, whose shell is empty, and in LiCoO₂, whose cobalt has no moment, it is 6.5 eV where HSE06 gives 4.2.", "The remaining notes are on the crystal's structure and ground state.", "The gap in r²SCAN is typically 20 to 30% too narrow, by our tests."], "caution": "Some of these results are doubtful; see the notes after them.", "structure": {"cell": {"a": 6.657, "b": 6.662, "c": 15.678}, "sites": [["Ti", "2a", 0, 0, 0], ["Ti", "4l", 0, 0.5, 0.2995], ["Sn", "2c", 0.5, 0, 0.5], ["Sn", "4k", 0, 0, 0.1993], ["Sn", "4k", 0, 0, 0.3975], ["Sn", "4l", 0, 0.5, 0.0995], ["O", "4h", 0.1942, 0, 0.5], ["O", "4i", 0, 0.2972, 0], ["O", "8n", 0, 0.3088, 0.2032], ["O", "8n", 0, 0.3092, 0.3955], ["O", "8o", 0.1912, 0, 0.0959], ["O", "8o", 0.2029, 0, 0.2987]], "relaxed_in": "r²SCAN", "starting_structure": "a calculated one from the Materials Project"}, "values": {"host_band_gap_eV": 5.1, "stable_charges": [2, 0], "further_charges_may_be_stable": true, "transition_levels": [{"charges": "+2/0", "above_valence_band_eV": 3.24, "below_conduction_band_eV": 1.86}]}, "ground_state": {"method": "r²SCAN", "program": "our DFT code", "energy_above_hull_meV_per_atom": 30, "magnetic_order": "none"}, "notes_on_the_results": {"notes": ["Charges from +2 to 0 were calculated, in a supercell of 120 atoms whose images lie 9.4 Å apart. There, at one mean-value k-point, away from Γ, VASP relaxed eight defect structures with PBEsol, and then, with r²SCAN, the best at each charge that the defect held. A relaxation stops, often at its first step in the second functional, once it is predicted to gain under 4 meV more in the first or 8 meV in the second, and that gain is counted. One that runs out of steps may have up to 50 meV left. The size correction (after Kumagai and Oba) uses a static permittivity of 20 to 23 by axis. Of three sites it is on the one that is lowest at a charge of +2, by 0.02 and 0.58 eV in PBEsol. Its other charges were started only there, and on another site its levels may differ. Of the six sites that O has, only three were calculated.", "As the Fermi level rises through the gap, the defect's charge goes from +2 to 0. (+2/0) lies 3.24 eV above the valence-band top and 1.86 eV below the conduction-band bottom. It takes more than one electron at once, but there the charge +1 lies 0.07 eV higher, so near that a negative U isn't shown. No negative state was found to be stable in the gap.", "Counting from the valence-band top, the study from r²SCAN's energies, in HSE06's gap of 3.7 eV, has (+2/0) at 2.34 eV. That puts (+2/0) 1.36 eV below HSE06's conduction-band bottom.", "At a charge of +2, its nearest Ti (at first 1.98 Å away) moves about 0.3 Å outwards, and its 2 nearest Sn (at first 2.06 Å away) move about 0.2 Å outwards. At a charge of 0, its nearest Ti (at first 1.98 Å away) moves about 0.25 Å outwards, and its 2 nearest Sn (at first 2.06 Å away) move about 0.15 Å inwards.", "No run was made at a negative charge, since the search stops where PBEsol shows no level of the defect's own for more electrons, so such a state isn't ruled out."]}, "run_times": {"this_property": ["Our DFT code, r²SCAN DFPT permittivity and Born charges with their ground state (30 atoms, 50 k-points, further k-points of its own for the field's response): 46 s on 16 vCPUs (AMD EPYC).", "Our DFT code, RPA@r²SCAN dielectric matrix at one q-point with its ground state (30 atoms, 4 k-points, 1,450 empty bands, 150 eV screening cutoff): 64 s on 16 vCPUs (AMD EPYC).", "Our DFT code, DD-RSH-CAM single point (30 atoms, 36 k-points): 2.9 min on 16 vCPUs (AMD EPYC).", "Our DFT code, DD-RSH-CAM's screened stand-in single point with band energies (30 atoms, 36 k-points, bands at 2 k-points): 3.4 min on 16 vCPUs (AMD EPYC).", "Our DFT code, r²SCAN single point (30 atoms, 32 k-points): 15 s on 4 vCPUs (Intel Xeon 6975P-C).", "Our DFT code, HSE06 single point with band energies (30 atoms, 36 k-points, bands at 2 k-points): 78 s on 16 vCPUs (AMD EPYC 9R45).", "Our DFT code, r²SCAN single point with band energies (30 atoms, 50 k-points, bands at 4 k-points): 11 s on 4 vCPUs (AMD EPYC 9R45).", "Our DFT code, r²SCAN DFPT Γ-point phonons, permittivity and Born charges with their ground state (30 atoms, 50 k-points, further k-points of its own for the field's response): 5.3 min on 4 vCPUs (AMD EPYC 9R45).", "pydefect, finite-size charge corrections, 10 runs: 2 to 4 s each on 4 vCPUs, summing to 30 s.", "Its runs, timed or not, include those on the perfect crystal, and the semilocal search for the defect's structures."]}}